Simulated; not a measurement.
{"formula": "K2PaPuO6", "space_group": "P4/mmm", "property": "orbital make-up of the electronic states", "method": {"name": "r²SCAN+U (U = 1 eV on Pu), with Löwdin's projections of the states", "program": "dft", "known_error": "We haven't tested it with a U on an f shell, and without a U another choice of orbitals often changes a share by 10 to 60% of itself, and typically moves a centre by 0.1 eV, or by 0.3 for an early metal's d and 0.7 for a metal's p."}, "notes": ["The DFT code projects the states on free atoms' orbitals, made orthogonal by Löwdin's method, and our own script averages over energy, so counts and shares are approximate.", "A shell's centre is the mean energy of the middle 80% of its filled states, over all its element's atoms, and its marks are the means around their 10% and 90% points. Its count includes its share of the bonds, so a formally empty shell has one too.", "What a shell has below the lowest energy that is counted, as in the 2s bands of N, O and F, is left out, so its count can be short.", "Energies are from the valence-band top, and states are counted down to −12 eV, or −17 for K 3p. A shell may have gaps between its marks, so its centre is a mean and needn't be a level. Weight in a distant band can pull a mark far out, and the centre too.", "The U lowers the filled states of the shell that it acts on and raises the empty ones, so these figures depend on its size.", "In reality the 5f states of Pa and Pu are much changed by spin–orbit coupling and by correlation, which are left out, so their figures are only a rough guide.", "The shares of the highest filled and the lowest empty state are means over any states that are degenerate with them. Those within 0.3 eV can differ, since a flatter band nearby can outweigh that state.", "The rest of the states lies in shells that aren't named, such as most elements' outer s, or in no orbital, as between the atoms. Most metals' empty p shells aren't projected on, so their neighbours' counts and shares take in part of that weight.", "The d shells of Pa and Pu are wide enough to take in part of the neighbours' states, so their weight in the filled states can be too high.", "The remaining notes are on the crystal's structure and ground state.", "Few compounds of Pa have been made, so a missing competing phase is likelier than usual.", "With spin–orbit coupling a gap in r²SCAN+U is usually too narrow, so it needn't be nearer the real one than the gap without.", "r²SCAN+U can choose the wrong magnetic order, or give one to a crystal that really has none."], "caution": "The crystal's structure or ground state is in some doubt; see the notes after the results.", "structure": {"cell": {"a": 4.314, "c": 8.613}, "sites": [["K", "2g", 0, 0, 0.2591], ["Pa", "1c", 0.5, 0.5, 0], ["Pu", "1d", 0.5, 0.5, 0.5], ["O", "2e", 0, 0.5, 0.5], ["O", "2f", 0, 0.5, 0], ["O", "2h", 0.5, 0.5, 0.2536]], "relaxed_in": "r²SCAN+U (U = 1 eV on Pu)", "starting_structure": "a calculated one from the Alexandria database"}, "values": {"filled_shells": {"K 3p": {"electrons_per_atom": 6.0, "centre_eV": -12.06, "lower_mark_eV": -12.1, "upper_mark_eV": -12.0}, "Pa 6d": {"electrons_per_atom": 1.6, "centre_eV": -3.01, "lower_mark_eV": -3.9, "upper_mark_eV": -1.8}, "Pa 5f": {"electrons_per_atom": 1.5, "centre_eV": -1.84, "lower_mark_eV": -2.9, "upper_mark_eV": -0.6}, "Pu 6d": {"electrons_per_atom": 1.5, "centre_eV": -2.83, "lower_mark_eV": -3.8, "upper_mark_eV": -1.7}, "Pu 5f": {"electrons_per_atom": 4.6, "centre_eV": -1.63, "lower_mark_eV": -2.8, "upper_mark_eV": -0.2}, "O 2p": {"electrons_per_atom": 4.7, "centre_eV": -1.99, "lower_mark_eV": -3.5, "upper_mark_eV": -0.6}}, "shares_within_0.3_eV_of_the_valence_band_top_percent": {"O 2p": 59, "Pu 5f": 35, "Pa 5f": 2, "Pu 6d": 1, "Pa 6d": 1, "the rest": 4}, "shares_within_0.3_eV_of_the_conduction_band_bottom_percent": {"Pu 5f": 88, "O 2p": 8, "Pa 5f": 1, "the rest": 3}, "shares_of_the_highest_filled_state_percent": {"O 2p": 62, "Pu 5f": 34, "Pa 5f": 1, "the rest": 2}, "shares_of_the_lowest_empty_state_percent": {"Pu 5f": 99, "the rest": 1}}, "ground_state": {"method": "r²SCAN+U", "program": "dft", "energy_above_hull_meV_per_atom": 15, "magnetic_order": "antiferromagnetic"}, "notes_on_the_results": {"notes": ["The highest energy at which K 3p holds most of the states is −11.99 eV, and the next band begins 7.50 eV above that.", "The remaining notes are on the crystal's structure and ground state.", "The ground state's moments on plutonium are the spins alone, without the orbital moments that spin–orbit coupling brings. The real moments on plutonium, and their order, may be quite different, or they may vanish.", "The electrons with a U may settle in several states, and this is the lowest that a search found in this cell."]}, "run_times": {"this_property": ["r²SCAN+U single point with density of states (20 atoms, 5×5×5 k-mesh, 10×10×10 k-mesh for the density of states, spin-polarised): 88 s on 16 vCPUs (Intel Xeon)."]}}